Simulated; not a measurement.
{"step": "SiClI2* → SiI2* + Cl*", "face": "tetragonal MoSi₂(112)", "about": "Part of a network of reactions for the thermal atomic layer deposition of MoSi2 on itself. The slab was cut from the crystal at rev-vdW-DF2's lattice (a = 3.215, c = 7.867 Å), and is 8.3 Å thick, with its lowest 57% of atoms held and Si outermost. In rev-vdW-DF2 it had the lowest surface energy of 19 endings of 9 low-index faces that aren't polar, each in its smallest cell, at chemical potentials midway between those of the film's equilibria with its two neighbouring solids. In rev-vdW-DF2's tests of this slab with Cl, CO and an adatom, a finer k-mesh than the energies' moved an energy of adsorption by up to 0.02 eV (1.8%), a wider cell (where the site was the same) by 0.03 eV (2.3%), and more held layers by 0.09 eV (7.4%), where the percentages are of those energies' mean size. Its outer atoms shift off their symmetric places, in patterns that lie within 0.02 eV a cell of one another. The film is taken to be this form of the crystal, though it may grow in another, or be amorphous.", "method": "Plane-wave PAW DFT in our DFT code. rev-vdW-DF2 made the structures and vibrations, from starts that learned potentials proposed, and r²SCAN+rVV10, optB88-vdW and RPBE are single points on those structures. optB88-vdW is close kin to rev-vdW-DF2, so their agreement shows little, and RPBE has no dispersion, so it binds large fragments too weakly. A star marks what is adsorbed. Each fragment is alone in its cell on a clean face, where a film that grows is crowded and rough. Energies are electronic, with no zero-point energy unless they say so. The slab is Mo24Si60, with its lowest 48 atoms held, in a cell of 1.24 nm² by 25 Å, with a dipole correction. Its k-mesh is 2×2 shifted for structures and 3×3 for energies, which are extrapolated from a Gaussian smearing of 0.2 eV. Each energy had a search for lower electronic states. rev-vdW-DF2's also tested for a magnet, and the other methods have spin only where it found one. Wavenumbers are with the slab held still, so by the reduced mass the stretch of a bond to one of its atoms is too low, by up to about half where that atom is much the lighter. Reactants and products are each at their lowest found, and apart, from runs that aren't among those timed here. Atoms count as bonded within 1.22 times the sum of their covalent radii plus 0.1 Å, and hollows of different stacking aren't told apart.", "search": "The learned potential PET-MAD began 18 scans and 40 guesses with the bonds half made, and refined the lowest, which it also tried at 24 other places. Another learned potential climbed from 32 copies of the lowest tops. DFT tried 3 of the lowest paths, and a lower one may exist. Moves between sites and conformers are taken to be faster than the step. One calculator jumped between all these structures, which is the likely cause of any warning on its trajectory's energy.", "known_errors": ["Against 15 barriers of small molecules on Ru, Rh, Ir and NiAl, derived from measurements (three are those of functionals that match molecular beams, one of them RPBE), the mean absolute error was 0.41 eV (46% of the mean size) in rev-vdW-DF2, 0.50 (55%) in r²SCAN+rVV10, 0.35 (39%) in optB88-vdW and 0.16 (18%) in RPBE. On average rev-vdW-DF2 put the 7 from the gas 0.56 eV (77%) too low, the 5 splittings on the surface 0.29 eV (31%) too low and the 3 recombinations 0.28 eV (22%) too high. In rev-vdW-DF2, 29 differences between them of over 0.2 eV (0.87 on average) were 58% off, and 86% had the right sign. So rev-vdW-DF2 missed our pass mark (0.2 eV and 25%, with differences under 50% off and 85% right in sign). RPBE met it. Trends between faces are barely tested. No measured case had a halogen, a precursor or a large ligand, or was on Mo or a silicide.", "A random 162 steps were searched again on PET-MAD alone, about three times as hard and from another seed. In rev-vdW-DF2 its top was over 0.1 eV lower (about 14% of a typical barrier) in 24, and that much higher in 11. Only 10 of the lower ones were converged saddles that lead to the products, and those were at most 0.5 eV lower.", "As a test of the program alone, VASP made r²SCAN+rVV10 single points on the same structures for 1099 steps of smaller fragments without spin. Its barriers differed from our DFT code's by a mean 0.004 eV (0.6% of their mean size), and by at most 0.03."], "outcome": "The top is a saddle that was converged on DFT's forces, with a negative curvature along its mode. DFT relaxations from its two sides gave the structures before and after it. Those could stop at 0.05 eV/Å, so either may be a shelf and no true minimum. The saddle's mode hardly changes the reacting Cl–Si distance, so it's mainly another motion, such as a turn, a slide or an approach to the slab.", "top_above_the_reactants_eV": {"rev-vdW-DF2": 0.2, "r²SCAN+rVV10": 0.23, "optB88-vdW": 0.2, "RPBE": 0.25, "range": "0.05 eV, 23% of their mean size (0.03 eV without RPBE)"}, "reaction_energy_eV": {"rev-vdW-DF2": -0.4, "r²SCAN+rVV10": -0.47, "optB88-vdW": -0.45, "RPBE": -0.55, "range": "0.15 eV, 32% of their mean size (0.07 eV without RPBE)", "signs": "agree"}, "rates": {"about": "By transition-state theory, at kT/h over the highest in free energy of the top and the two sides, with no tunnelling, diffusion or count of equivalent paths. Where two fragments meet, a constant is per site, and is to be multiplied by both coverages. The adsorbate's atoms vibrate harmonically on a rigid slab, with imaginary modes and those under 50 cm⁻¹ raised to that, which understates the entropy of what is loosely bound.", "°C": [200, 300, 400], "forward": {"rev-vdW-DF2_zero_point_change_to_the_top_eV": -0.01, "rev-vdW-DF2_prefactor_over_the_top_at_300_°C_per_s": "1.5e+12", "log10_rate_constant_per_s": {"rev-vdW-DF2": [10.1, 10.5, 10.7], "r²SCAN+rVV10": [9.8, 10.2, 10.5], "optB88-vdW": [10.1, 10.5, 10.8], "RPBE": [9.6, 10.1, 10.4], "range": [0.5, 0.4, 0.4], "range_without_RPBE": [0.3, 0.3, 0.3]}}, "backward": {"rev-vdW-DF2_zero_point_change_to_the_top_eV": -0.01, "rev-vdW-DF2_prefactor_over_the_top_at_300_°C_per_s": "1.0e+12", "log10_rate_constant_per_s": {"rev-vdW-DF2": [5.7, 6.8, 7.6], "r²SCAN+rVV10": [4.7, 5.9, 6.9], "optB88-vdW": [5.2, 6.4, 7.2], "RPBE": [3.6, 5.1, 6.1], "range": [2.1, 1.7, 1.5], "range_without_RPBE": [1.0, 0.9, 0.7]}}}, "in_rev-vdW-DF2": {"apart": {"SiClI2*": "Si to 1 Mo and 2 Si; I to 1 Si (×2)", "Cl*": "Cl to 1 Si", "SiI2*": "Si to 1 Mo and 1 Si"}, "along_the_path": {"before": {"eV_against_the_top_on_the_structures_mesh": 0.0, "parting_Cl1–Si2_Å": 2.2, "bonded": "Cl to 1 Si; Si to 1 Mo and 2 Si; I to 1 Si"}, "top": {"eV_against_the_top_on_the_structures_mesh": 0.0, "parting_Cl1–Si2_Å": 2.28, "bonded": "Cl to 1 Si; Si to 1 Mo and 1 Si; I to 1 Si"}, "after": {"eV_against_the_top_on_the_structures_mesh": -0.53, "parting_Cl1–Si2_Å": 3.33, "bonded": "Cl to 1 Si; Si to 1 Mo and 1 Si"}}, "at_the_top": {"bonds_to_the_slab_Å": {"Cl1–Si(s)": [2.45], "Si2–Mo(s)": [2.48], "Si2–Si(s)": [2.79], "I4–Si(s)": [3.06]}, "own_bonds_Å": {"Cl1–Si2": 2.28, "Si2–I3": 2.52, "Si2–I4": 2.6}, "bader_charge_e": -0.43, "bader_charges_e": {"Cl1": -0.68, "Si2": 1.02, "I3": -0.41, "I4": -0.36}, "work_function_eV": {"clean": 4.58, "with_it": 4.64}, "d_band_centre_of_the_bonded_atoms_when_clean_eV": -0.28, "largest_move_of_a_slab_atom_Å": 0.31, "wavenumbers_cm-1": "1i 28 39 60 64 99 102 128 163 275 313 362", "structure_Å": "Cl1 0.00 0.00 2.38; Si2 -1.74 -1.13 1.43; I3 -3.60 -0.05 2.74; I4 -1.60 -3.38 2.72; Si(s) 0.55 0.11 0.00; Mo(s) -1.53 -1.25 -1.03; Si(s) -2.85 -3.20 -0.07"}}, "doubts": ["Some of these results are doubtful; see the notes after them."], "notes_on_the_results": {"doubts": ["SiI2* has a pose 0.12 eV lower in rev-vdW-DF2 that counts as broken, though its Si–I distance is only 3.30 Å, so its energy depends on where a bond is taken to end."]}, "run_times": ["a search for a fragment's poses with the learned potential PET-MAD (88 atoms): 507 s on 16 vCPUs (AMD EPYC).", "a search for a step's saddles with the learned potential PET-MAD (88 atoms): 2,266 s on 16 vCPUs (AMD EPYC).", "rev-vdW-DF2 search for a saddle and its ends in our DFT code, with the learned potential PET-MAD choosing the steps, 2 runs (88 atoms): 331 to 2,870 s each on 16 vCPUs (AMD EPYC).", "rev-vdW-DF2 relaxation of a slab in our DFT code (84 atoms): 23 s on 16 vCPUs (AMD EPYC).", "rev-vdW-DF2 single point on a slab in our DFT code, with a search for lower electronic states, 3 runs (84 to 88 atoms): 16 to 252 s each on 16 vCPUs (AMD EPYC).", "r²SCAN+rVV10 single point on a slab in our DFT code, with a search for lower electronic states, 2 runs (84 to 88 atoms): 92 to 170 s each on 16 vCPUs (AMD EPYC).", "optB88-vdW single point on a slab in our DFT code, with a search for lower electronic states, 2 runs (84 to 88 atoms): 29 to 31 s each on 16 vCPUs (AMD EPYC).", "RPBE single point on a slab in our DFT code, with a search for lower electronic states, 2 runs (84 to 88 atoms): 39 to 41 s each on 16 vCPUs (AMD EPYC).", "searches for saddles and their ends with a learned potential, and not DFT (88 atoms): 6 s on one shared H100.", "rev-vdW-DF2 force constants of an adsorbate by finite differences in our DFT code (88 atoms): 336 s on 16 vCPUs (AMD EPYC)."]}